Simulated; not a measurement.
{"formula": "Ho2SiI2", "space_group": "R-3m", "property": "effective masses", "method": {"name": "r²SCAN+rVV10 without spin–orbit coupling or phonons, as the bare bands' conductivity masses, averaged over each edge's carriers at 300 K", "program": "Our DFT code and BoltzTraP2 26.3.1", "known_error": "We have no test with 4f electrons in the core, and in our tests on two lead chalcogenides, of whose gaps spin–orbit coupling takes much, masses without it were about four times the measured ones or more."}, "notes": ["A carrier's mass is the harmonic mean over directions.", "The distance to the next band is the least at one k-point, among the states within 0.1 eV of the edge.", "Real 4f levels, which are left out, can lie within the gap, and then take the place of a band edge.", "Spin–orbit coupling splits a degenerate valence top, and can make the holes' density-of-states mass lighter.", "Coordinates of k are in the reciprocal axes of the conventional cell.", "The remaining notes are on the crystal's structure and ground state.", "Ho is calculated as trivalent, with its 4f electrons held in the core, so their moment and levels are left out. Its PAW file is pslibrary's, regenerated with an added f projector that was set by agreement with VASP.", "The ground state's values with spin–orbit coupling are our DFT code's without it, plus the changes that VASP finds in r²SCAN, since our DFT code can't add it with our PAW files that hold 4f electrons in the core."], "caution": "Some of these results are doubtful; see the notes after them.", "values": {"electron_mass_mₑ": 0.31, "electron_masses_by_direction_mₑ": {"in the ab plane": 0.21, "along c": 6.8}, "electron_density_of_states_mass_mₑ": 1.6, "effective_density_of_conduction_states_at_300_K_per_cm3": 5e+19, "conduction_bottom_at": "zone-boundary point k = (0.5, 0, 0.5)", "distance_to_the_next_conduction_band_eV": 2.62, "hole_mass_mₑ": 0.82, "hole_masses_by_direction_mₑ": {"in the ab plane": 0.57, "along c": 8.8}, "hole_density_of_states_mass_mₑ": 1.8, "effective_density_of_valence_states_at_300_K_per_cm3": 6e+19, "valence_top_at": "Γ", "distance_to_the_next_valence_band_eV": 0.0}, "structure": {"cell": {"a": 4.169, "c": 31.494}, "sites": [["Ho", "6c", 0, 0, 0.3821], ["Si", "3a", 0, 0, 0], ["I", "6c", 0, 0, 0.2213]], "relaxed_in": "r²SCAN+rVV10", "starting_structure": "a calculated one from the Alexandria database"}, "ground_state": {"method": "r²SCAN+rVV10", "program": "our DFT code", "energy_above_hull_meV_per_atom": 0, "magnetic_order_without_4f_moments": "none"}, "notes_on_the_results": {"notes": ["Spin–orbit coupling, which is left out, takes much of r²SCAN+rVV10's gap, so the real masses may be far from these, and even several times lighter.", "Two bands meet at the valence top, to within 5 meV.", "Spin–orbit coupling, which is left out, may take much of so narrow a gap or invert it, which would make these masses false.", "The remaining notes are on the crystal's structure and ground state.", "In r²SCAN+rVV10, a gap as narrow as this crystal's is often half the real one, or less."]}, "run_times": {"this_property": ["Our DFT code, r²SCAN+rVV10 single point with band energies (5 atoms, 169 k-points, bands at 49 k-points): 11 s on 4 vCPUs (Intel Xeon).", "Our DFT code, r²SCAN+rVV10 single point with band energies, 5 runs (5 atoms, 169 k-points): from 8 s (bands at 192 k-points) to 14 s (bands at 320 k-points) on 16 vCPUs (Intel Xeon), summing to 54 s.", "BoltzTraP2, band interpolation and Boltzmann transport (5 atoms, 3 bands, 706 irreducible k-points): 21 s on 4 vCPUs (AMD EPYC).", "Together these used 17 vCPU-minutes."]}}